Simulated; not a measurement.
{"formula": "Ca4SiN4", "space_group": "P2_1/c", "property": "surface energy and band edges", "of": {"face": "(1 0 0)", "termination": "Ca, with N at 0.17 Å beneath it as cut"}, "method": {"name": "r²SCAN on a slab, with HSE06 for the band edges that are marked so", "program": "dft", "known_error": "In our tests on ten faces, ionisation energies were on average 0.4 eV off in HSE06 and 0.8 in r²SCAN, and up to 1.1 and 1.7 too low (MgO), and seven faces' affinities 0.3 and 0.4 eV off on average, and up to 0.9 and 1.2; the surface energy is untested."}, "notes": ["The band edges are the crystal's own, and leave out the face's states in the gap.", "The cut breaks 18.4 Ca–N (2.43 to 2.48 Å) bonds per nm², for the two new faces together.", "The slab is bare and stoichiometric. A learned potential (PET-OMat) chose its cut and starting positions, from which r²SCAN relaxed it, with its middle held. A reconstruction may have been missed.", "The remaining notes are on the crystal's structure and ground state.", "The gap in r²SCAN is typically 20 to 30% too narrow, by our tests."], "caution": "Some of these results are doubtful; see the notes after them.", "values": {"surface_energy_J_per_m2": 1.24, "ionisation_energy_eV": 2.76, "electron_affinity_eV": 0.91, "ionisation_energy_hse06_eV": 3.09, "electron_affinity_hse06_eV": 0.63, "gap_at_face_eV": 1.12, "filled_surface_states_above_valence_top_eV": 0.24, "empty_surface_states_below_conduction_bottom_eV": 0.49, "tensile_surface_stress_averaged_over_directions_N_per_m": 1.7, "outer_atoms_move_out_from_slab_middle_A": {"Ca": 0.01}}, "structure": {"cell": {"a": 9.138, "b": 5.958, "c": 10.952, "beta": 116.29}, "sites": [["Ca", "4e", 0.0459, 0.0805, 0.3787], ["Ca", "4e", 0.149, 0.0776, 0.154], ["Ca", "4e", 0.3548, 0.6514, 0.2317], ["Ca", "4e", 0.4194, 0.244, 0.4563], ["Si", "4e", 0.233, 0.6464, 0.4516], ["N", "4e", 0.0941, 0.7458, 0.5114], ["N", "4e", 0.1626, 0.0684, 0.8256], ["N", "4e", 0.3001, 0.621, 0.8885], ["N", "4e", 0.3984, 0.5306, 0.6047]], "relaxed_in": "r²SCAN", "starting_structure": "a measured one from the Crystallography Open Database", "slab": {"atoms": 108, "thickness_A": 24.6, "surface_cell": {"a": 5.96, "b": 10.95, "gamma": 90.0}}}, "ground_state": {"method": "r²SCAN", "program": "dft", "energy_above_hull_meV_per_atom": 0, "magnetic_order": "none"}, "notes_on_the_results": {"notes": ["The lowest of the face's empty states lies only 1.40 eV under the vacuum level, and so may reach well outside the face.", "The remaining notes are on the crystal's structure and ground state.", "Learned potentials relaxed some other structures of this formula and put them higher, and DFT didn't calculate them, so one may still be lower."]}, "run_times": {"this_property": ["The learned potential PET-OMat, first guess at the structure, which DFT may not use (36 atoms): 9 s on 4 vCPUs (AMD EPYC).", "The learned potential PET-OMat, screening and relaxations of candidate slabs, 4 runs: from 92 s (at most 128 atoms, 1 face) to 7.7 min (at most 128 atoms, 13 faces) on 16 vCPUs, summing to 16 min.", "r²SCAN relaxation in a fixed cell (72 atoms, 6 k-points, cell with vacuum, 6 steps): 77 s on 16 vCPUs (AMD EPYC).", "r²SCAN single point, 3 runs: from 28 s (36 atoms, 24 k-points) to 3.7 min (72 atoms, 20 k-points, cell with vacuum) on 4 vCPUs, summing to 4.6 min.", "r²SCAN relaxation in a fixed cell, 7 runs (cell with vacuum): from 38 s (72 atoms, 6 k-points, 6 steps) to 1.7 min (108 atoms, 12 k-points, 4 steps) on 16 vCPUs (AMD EPYC), summing to 6.9 min.", "r²SCAN single point, 11 runs (cell with vacuum): from 20 s (72 atoms, 6 k-points) to 1.8 min (108 atoms, 20 k-points) on 16 vCPUs (AMD EPYC), summing to 7.9 min.", "r²SCAN single point (36 atoms, 24 k-points): 35 s on 4 vCPUs (AMD EPYC).", "r²SCAN single point with band energies, 5 runs: from 10 s (36 atoms, 24 k-points, bands at 1 k-point) to 3.1 min (108 atoms, 20 k-points, bands at 18 k-points, cell with vacuum) on 16 vCPUs (AMD EPYC), summing to 10 min.", "r²SCAN single point with band energies (36 atoms, 18 k-points, bands at 1 k-point): 21 s on 4 vCPUs (AMD EPYC).", "HSE06 single point (36 atoms, 24 k-points): 36 s on 32 vCPUs (Intel Xeon).", "HSE06 single point, 4 runs (72 atoms, 6 k-points, cell with vacuum): 2.0 to 2.9 min each on 16 vCPUs (AMD EPYC), summing to 10 min.", "Together these used 15 vCPU-hours.", "These runs were for 4 cuts of its faces together."]}}